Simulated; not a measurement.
{"formula": "Rb3Ba2UO6", "space_group": "C2/m", "property": "band gap", "method": {"name": "HSE06, without phonons or spin–orbit coupling", "program": "dft", "known_error": "We have no test on such magnets, and in our tests on four magnetic dioxides of actinides HSE06 missed the measured gap by 0.3 eV on average."}, "notes": ["Spin–orbit coupling, which is left out, splits a partly filled f shell, and may change this gap markedly.", "The remaining notes are on the crystal's structure and ground state.", "The ground state's moments on uranium are the spins alone, without the orbital moments that spin–orbit coupling brings. The real moments on uranium, and their order, may be quite different, or they may vanish.", "r²SCAN+U can choose the wrong magnetic order, or give one to a crystal that really has none."], "caution": "The crystal's structure or ground state is in some doubt; see the notes after the results.", "structure": {"cell": {"a": 6.618, "b": 11.459, "c": 6.842, "beta": 108.88}, "sites": [["Rb", "2a", 0, 0, 0], ["Rb", "4g", 0, 0.3361, 0], ["Ba", "4h", 0, 0.1668, 0.5], ["U", "2d", 0, 0.5, 0.5], ["O", "4i", 0.2861, 0, 0.6866], ["O", "8j", 0.2003, 0.362, 0.6869]], "relaxed_in": "r²SCAN+U (U = 1 eV on uranium)", "starting_structure": "a calculated one from the Alexandria database"}, "values": {"band_gap_eV": 3.25, "gap_type": "direct", "valence_top_at": "Γ", "conduction_bottom_at": "Γ", "least_direct_gap_eV": 3.25, "band_gap_with_spin_orbit_eV": null, "sizes_of_the_largest_moments_within_atomic_spheres_μB": {"U": 0.9}}, "ground_state": {"method": "r²SCAN+U", "program": "dft", "energy_above_hull_meV_per_atom": 0, "band_gap_eV": 2.32, "band_gap_with_spin_orbit_eV": 2.19, "magnetic_order": "ferromagnetic", "kind_of_order_is_decided_in_this_method": false}, "notes_on_the_results": {"notes": ["Both edges belong to the majority spin.", "HSE06 with spin–orbit coupling isn't set up here for magnets. The change that the coupling makes in r²SCAN+U would leave a gap of 3.12 eV, but what it does to this partly filled shell there needn't hold in HSE06.", "The remaining notes are on the crystal's structure and ground state.", "The magnetic order is undecided, since the lowest states are too close to rank with confidence."]}, "run_times": {"this_property": ["HSE06 single point with band energies, 2 runs (12 atoms, 30 k-points, bands at 4 k-points, spin-polarised): 2.1 to 2.7 min each on 16 vCPUs (Intel Xeon).", "PBEsol+U single point, 2 runs (12 atoms, 18 k-points, spin-polarised): 13 to 20 s each on 4 vCPUs (Intel Xeon).", "PBEsol+U search for the lowest filling of the orbitals (12 atoms, 18 k-points, spin-polarised, light settings): 84 s on 4 vCPUs (Intel Xeon).", "Together these used 85 vCPU-minutes."]}}